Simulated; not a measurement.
{"formula": "CaPt7Bi2P2", "space_group": "I4/mmm", "property": "optical response and colour of a metal", "method": {"name": "r²SCAN", "program": "dft", "known_error": "In our tests on 21 metals, its reflectance near 633 nm missed the measured one by 4 percentage points in the median, but by 19 to 28 in copper, TiN and AuAl₂, and in an earlier test by 38 in VN."}, "notes": ["The spectrum is that of independent particles, without local fields or spin–orbit coupling. The free electrons' damping isn't calculated, but taken as 0.1 eV. The transitions between bands are smeared by 0.1 eV, and their lifetimes, which would smooth peaks and dips, are left out.", "A reflectance is a flat surface's at normal incidence, and the colour is that of its mirror reflection in daylight. They and ε are means over polarisations. The film is free-standing and has that mean ε, and the sunlight is AM1.5G. The sphere is far smaller than the wavelength, and a value for a range is a mean over photon energy.", "The lowest plasmon is taken as the first energy at which ε₁ rises through zero with an ε₂ under 2, or under 5 if that zero is sharp. The strongest peak of energy loss can lie far higher. Over 8 eV ε₁ often grazes zero, so the plasmon can be many eV wide, and another zero could have counted. Its energy hasn't been tested against measurement."], "structure": {"cell": {"a": 3.987, "c": 29.361}, "sites": [["Ca", "2a", 0, 0, 0], ["Pt", "2b", 0, 0, 0.5], ["Pt", "4e", 0, 0, 0.3062], ["Pt", "8g", 0, 0.5, 0.0745], ["Bi", "4e", 0, 0, 0.2099], ["P", "4e", 0, 0, 0.3838]], "relaxed_in": "r²SCAN", "starting_structure": "a calculated one from the Alexandria database"}, "values": {"unscreened_plasma_energy_of_free_electrons_eV": 4.24, "least_unscreened_plasma_energy_over_polarisations_eV": 3.37, "polarisation_of_plasmon_and_onset": "across c", "lowest_plasmon_eV": 15.35, "interband_onset_eV": null, "reflectance_percent": {"450 nm": 59, "550 nm": 60, "633 nm": 57, "650 nm": 58}, "permittivity_at_633_nm": {"ε1": -1.1, "ε2": 24}, "interband_ε2": {"0.5 eV": 67, "0.75 eV": 37, "1 eV": 42, "1.25 eV": 41, "1.5 eV": 34, "2 eV": 25, "3 eV": 13, "5 eV": 6.3}, "plasmonic_quality_−ε1/ε2_at_633_nm": 0.04, "colour_CIELAB": {"L*": 82, "a*": -1, "b*": 1, "C*": 1}, "sunlight_absorbed_by_an_opaque_piece_percent": 37, "daylight_through_a_10_nm_film_percent": 17, "width_of_hyperbolic_range_eV": 0.0, "absorption_of_a_small_sphere_in_water_um2_per_um3": {"400 to 700 nm": 14, "700 to 1350 nm": 4.0}, "mean_interband_ε2_from_800_to_2500_nm": 41}, "ground_state": {"method": "r²SCAN", "program": "dft", "energy_above_hull_meV_per_atom": 43, "magnetic_order": "none"}, "notes_on_the_results": {"notes": ["The free electrons' plasma energy is 4.24 eV (4.6 across c and 3.4 along c). The plasmon is given for light polarised across c, where the crystal conducts best. That polarisation's ε₁ first rises through zero at 8.23 eV, but with an ε₂ of 3.0 that is too damped to count as a plasmon. With such a loss a zero counts only if its width is under a fifth of its energy, and this one's width is 3.03 eV. The lowest zero that is sharp, or has little loss, is the plasmon at 15.35 eV.", "For light polarised across c, the ε₂ of the transitions between bands is already over 1 at 0.3 eV, the lowest energy that is looked at, so no onset is given. A clear window, in which it stays under 1 just above the plasmon, is looked for only where the plasmon lies under 5 eV.", "At 633 nm, depending on the polarisation, it reflects 59% across c and 53% along c, a contrast of 6 points.", "The absorption of a small sphere of it in water has no strong, clear peak between 0.5 and 5 eV, but rises to 77 μm² per μm³ by 5 eV. The sphere's plasmon needs ε₁ near −3.5 and a small ε₂.", "From 3.67 eV to 4.52 eV, ε₁ is negative for one polarisation and positive for another, and that is the widest of several such stretches. But to count as hyperbolic it has to be larger in size than ε₂ in both, and no such range is 0.05 eV wide. Within that stretch it comes nearest at 4.24 eV, where ε is −3.9 + 6.2i across c and 1.0 + 9.4i along c."]}, "run_times": {"this_property": ["r²SCAN single point with independent-particle optics (12 atoms, 256 k-points, 128-point k-mesh for the optics, 198 bands, k·p interpolation between the k-points): 3.5 min on 4 vCPUs (Intel Xeon)."]}}